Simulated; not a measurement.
{"material": "amorphous Fe₇₅B₂₅", "nominal_atomic_percent": {"B": 25.0, "Fe": 75.0}, "how_its_cells_were_made": "The learned potential PET-OMat-S 1.0 cooled 4 melts of about 100 atoms (starting temperature 2300 to 2800 K) at 64 to 77 K/ps, with its pressure corrected to DFT's, to 45% of their starting temperature, and then to 300 K in a few ps. VASP, in r²SCAN at one k-point, with collinear spin from a ferromagnetic start, then relaxed each glass's atoms and volume at 0 K. So fast a quench leaves more disorder than a real glass has, and the composition may really crystallise or unmix.", "cell": "Number 1 of 4. One cell's values scatter about the glass's.", "atoms_in_the_cell": {"B": 24, "Fe": 73}, "structure": {"method": "A learned potential's quench, relaxed in r²SCAN by VASP.", "cubic_cell_side_angstrom": 9.969, "positions_angstrom": {"B": [[5.6, 0.19, 4.0], [6.27, 6.55, 1.17], [9.63, 1.65, 7.23], [0.63, 4.02, 0.74], [9.38, 5.16, 7.37], [1.64, 5.46, 3.26], [9.26, 6.9, 1.46], [3.38, 5.37, 3.76], [4.38, 1.46, 0.55], [2.11, 3.14, 8.06], [9.07, 1.17, 2.26], [2.22, 6.74, 6.77], [6.68, 4.16, 6.07], [1.96, 1.45, 3.87], [0.75, 8.61, 4.75], [3.93, 8.66, 8.66], [4.42, 9.87, 5.32], [3.11, 6.17, 0.43], [3.24, 4.35, 7.71], [6.4, 0.39, 7.62], [0.89, 8.04, 1.69], [4.41, 6.57, 4.55], [7.25, 7.71, 6.37], [9.96, 8.32, 7.87]], "Fe": [[0.23, 7.1, 6.17], [3.5, 5.4, 5.98], [4.27, 0.34, 7.3], [2.95, 1.81, 2.01], [6.28, 7.44, 4.45], [1.94, 9.21, 3.1], [2.43, 3.57, 4.14], [5.03, 3.4, 2.43], [9.0, 8.85, 2.25], [9.01, 2.64, 0.47], [8.12, 5.83, 5.65], [0.1, 0.5, 3.99], [4.04, 7.95, 6.23], [8.07, 9.23, 7.91], [0.08, 3.32, 8.37], [2.17, 4.67, 9.4], [3.37, 2.74, 6.3], [4.01, 1.58, 4.21], [8.3, 6.85, 7.92], [5.57, 1.02, 2.14], [7.71, 6.73, 2.77], [2.06, 8.66, 7.63], [0.68, 2.62, 2.49], [5.62, 0.05, 9.57], [7.59, 0.28, 3.53], [4.73, 7.55, 0.35], [0.91, 6.45, 8.42], [3.66, 6.47, 8.29], [3.81, 9.49, 1.44], [7.89, 0.36, 0.65], [9.79, 8.17, 9.86], [9.31, 4.77, 2.36], [4.96, 4.05, 4.89], [2.89, 0.39, 9.44], [3.97, 2.52, 8.8], [7.41, 2.52, 2.2], [0.11, 0.42, 8.95], [6.31, 9.46, 5.81], [0.8, 2.27, 5.52], [0.16, 4.79, 4.66], [2.72, 4.31, 1.77], [4.74, 4.82, 0.32], [6.18, 2.61, 0.04], [1.81, 1.28, 7.52], [8.84, 2.61, 4.02], [5.85, 8.18, 7.95], [2.4, 0.02, 5.41], [5.16, 5.91, 2.7], [5.83, 6.14, 6.43], [7.47, 7.9, 0.19], [6.4, 2.19, 4.5], [8.14, 0.98, 5.91], [0.78, 0.29, 1.24], [1.38, 4.65, 6.75], [2.27, 8.09, 0.08], [7.55, 4.2, 8.25], [2.89, 7.03, 2.38], [6.16, 8.59, 2.12], [1.1, 6.06, 1.13], [0.16, 9.74, 6.41], [5.19, 4.31, 7.73], [2.25, 7.13, 4.76], [6.32, 6.07, 9.08], [4.23, 8.59, 3.74], [8.59, 3.39, 6.28], [7.88, 1.72, 8.39], [1.64, 2.35, 0.08], [9.14, 5.37, 9.77], [8.57, 8.46, 4.89], [7.18, 4.53, 3.83], [5.94, 2.27, 6.94], [0.22, 6.99, 3.46], [7.1, 4.66, 1.13]]}}, "density": {"method": "The volume that VASP's r²SCAN gave after the learned potential's quench.", "known_error": "Against 31 measured amorphous metals it was 3% high on average, and its root-mean-square error in a change was 9%.", "g_per_cm3": 7.27}}